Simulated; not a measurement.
{"formula": "La2AgZn4Si3", "space_group": "P-4m2", "property": "relaxed structure and formation energy", "method": {"name": "r²SCAN", "program": "dft", "known_error": "On alloys and other crystals with few anions or none in our tests, it missed measured formation enthalpies by 0.05 eV per atom and volumes by 1.5% on average. Its competing phases and elements may have used any of our builds. Put on one zero, their energies agreed within 0.13 meV per atom in nine of ten, but about one magnetic run in fifty ended in another state."}, "notes": ["A learned potential took the relaxation's first steps, and DFT finished it. No distortion of lower symmetry was looked for, except any that an order of spins or orbitals brings, so the crystal may be unstable against one.", "The hull is built from a list of measured and predicted phases of these elements, in the same method. Most of those were relaxed by a learned potential and then loosely by DFT, which in a few left the potential's cell as it was.", "In our tests the cohesive energies of 22 transition metals missed by 0.4 eV per atom on average, and a compound carries its elements' errors in proportion.", "The states at the Fermi level are averaged over about 0.1 eV.", "A label such as Zn1 counts that element's sites, in the structure's order.", "The formation energy is relative to double hcp La, fcc Ag, hcp Zn and diamond Si.", "Our list of phases has no other structure of this formula, so none was compared."], "values": {"formation_energy_eV_per_atom": -0.463, "energy_above_hull_meV_per_atom": 42, "cohesive_energy_eV_per_atom": 3.53, "band_gap_eV": 0.0, "states_at_fermi_level_per_eV_per_atom": 0.24, "unenhanced_sommerfeld_coefficient_mJ_per_K2_per_mol_of_atoms": 0.56, "density_g_per_cm3": 6.4, "volume_Å3_per_atom": 18.98, "magnetic_order": "none", "dimensions_of_bonding": 3, "is_polar": false, "nearest_neighbours_Å": {"Zn–Si": 2.43, "Ag–Zn": 2.55, "La–Si": 3.23}, "neighbours": {"La": "6 Si (4 at 3.23 and 2 at 3.42 Å), 8 Zn (4 at 3.27 and 4 at 3.33 Å) and 2 Ag at 3.42 Å [1 more Si at 3.94 Å]", "Ag": "4 Zn at 2.55 Å, 4 Si at 3.01 Å and 4 La at 3.42 Å [distorted cuboctahedron]", "Zn1 and Zn2": "4 Si at 2.54 Å, 4 Zn at 3.01 Å and 4 La at 3.33 Å", "Zn3": "3 Si (1 at 2.43 and 2 at 2.55 Å), 2 Ag at 2.55 Å and 4 La at 3.27 Å", "Si1": "4 Zn at 2.55 Å, 4 Ag at 3.01 Å and 4 La at 3.42 Å [distorted cuboctahedron]", "Si2": "5 Zn (1 at 2.43 and 4 at 2.54 Å) and 4 La at 3.23 Å"}, "lowest_mixture_of_other_formulas": [{"formula": "La2Zn6Si3", "space_group": "P-62m", "share_of_atoms": 0.426, "formation_energy_eV_per_atom": -0.476, "structure_is_by_analogy": true}, {"formula": "LaAg2Si2", "space_group": "I4/mmm", "share_of_atoms": 0.25, "formation_energy_eV_per_atom": -0.491, "structure_is_from": "the Materials Project"}, {"formula": "La3Zn2Si4", "space_group": "C2/m", "share_of_atoms": 0.189, "formation_energy_eV_per_atom": -0.773, "structure_is_from": "Alexandria"}, {"formula": "LaZn13", "space_group": "Fm-3c", "share_of_atoms": 0.136, "formation_energy_eV_per_atom": -0.249, "structure_is_from": "the Materials Project"}], "energy_above_that_mixture_meV_per_atom": 42}, "structure": {"cell": {"a": 4.262, "c": 10.445}, "sites": [["La", "2g", 0, 0.5, 0.2556], ["Ag", "1a", 0, 0, 0], ["Zn", "1c", 0.5, 0.5, 0.5], ["Zn", "1d", 0, 0, 0.5], ["Zn", "2g", 0, 0.5, 0.8657], ["Si", "1b", 0.5, 0.5, 0], ["Si", "2g", 0, 0.5, 0.6332]], "relaxed_in": "r²SCAN", "before_relaxation": {"source": "a calculated one from the Alexandria database", "space_group": "P-4m2", "cell": {"a": 4.261, "c": 10.603}, "sites": [["La", "2g", 0, 0.5, 0.2561], ["Ag", "1a", 0, 0, 0], ["Zn", "1c", 0.5, 0.5, 0.5], ["Zn", "1d", 0, 0, 0.5], ["Zn", "2g", 0, 0.5, 0.8638], ["Si", "1b", 0.5, 0.5, 0], ["Si", "2g", 0, 0.5, 0.6343]]}}, "notes_on_the_results": {"notes": ["No lower state came from starting with parallel or opposed spins."]}, "run_times": {"relaxation_and_ground_state": ["The learned potential PET-MAD, first guess at the structure, which DFT may not use (10 atoms): 13 s on 4 vCPUs (AMD EPYC).", "r²SCAN single point, 8 runs (10 atoms): from 11 s (192 k-points, light settings) to 27 s (192 k-points, spin-polarised, light settings) on 4 vCPUs (AMD EPYC), summing to 2.4 min.", "r²SCAN single point, 4 runs (20 atoms, spin-polarised, light settings): from 14 s (98 k-points) to 23 s (96 k-points) on 16 vCPUs (AMD EPYC), summing to 74 s.", "r²SCAN relaxation (10 atoms, 196 k-points, 5 steps): 25 s on 4 vCPUs (AMD EPYC).", "r²SCAN single point with band energies (10 atoms, 256 k-points, bands at 126 k-points): 11 s on 16 vCPUs (AMD EPYC).", "Together these used 35 vCPU-minutes."]}}